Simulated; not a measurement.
{"what": "The least recoil energy that knocks O off a surface, as in sputtering and in the ion step of plasma atomic layer etching", "surface": "Ru(0001), with a quarter layer of O in hcp hollows (2×2)", "kick": "It's given to the O atom, 50° from the outward normal, towards one azimuth that was drawn at random from those with no atom straight ahead.", "series": "Other records change the material, its ending, the modifier, its coverage, the kicked atoms or the angle.", "method": "Born–Oppenheimer molecular dynamics in plane-wave PAW DFT, with r²SCAN in VASP, a cutoff of 400 eV and no dipole correction. It has a shifted 2×2 mesh, Gaussian smearing of 0.2 eV, whose free energy it follows, and the PAW files O and Ru.", "search": "The kicked atoms are given one common velocity, and the rest start still, at 0 K. Velocity Verlet moves them on VASP's forces, with no thermostat and a time step that keeps each move under about 0.1 Å. As bonds stretch, the electrons are solved again from spin-polarised starts, and a lower state is taken. A trial near the threshold then goes back to about where that state became the lower. The energy that it still gains is added to the outward motion of the kicked atoms and their ligands. A trial ends once the leading atom has turned back, or has come clear, with whatever it carries, by 2.5 Å more than the covalent radii's sum and at least 4 Å, or by 0.8 Å less once it's over the whole slab and pulled by under 0.2 eV/Å. One that does neither in 1.6 ps or 700 steps, or that nears the slab's next image, counts as not leaving. One that is clear counts as leaving if it has energy to spare. That is its kinetic energy along the normal, less the binding that remains and the numerical drift of the total energy, of which a hot molecule, or one with atoms that weren't kicked, is charged only its rise's share. The binding comes from the slab and the fragment calculated apart, each neutral and as it stands. Kicks are tried until one that takes it off and one that doesn't lie within 6%. That assumes that a stronger kick never does less, which can fail where the atom runs into others or can take them with it. Where that seemed likely, a weaker kick was tried too.", "limits": "This is one site and one direction, and counts only the first flight. What leaves is taken to be neutral, and the electrons stay in their lowest state that was found. Their total spin is free to change, which a real flight may be too quick for, and would then cost more. There are no vibrations, which would spread the threshold, and no spin–orbit coupling, which would lower it for a heavy open-shell atom. It isn't the ion energy at which sputtering begins, since an ion passes on only part of its energy, and that has to be turned outwards.", "check_against_measurements": "Three thresholds in r²SCAN were checked against electron-beam damage. A threshold's largest part is the energy to free an atom, which was checked by 24 elements' cohesive energies, without zero-point or spin–orbit terms. In r²SCAN those are a mean of 0.36 eV (6%) off, and the differences between elements 0.51 eV (25%), of which 94% have the right sign. The three thresholds meet the marks that were set beforehand, but those differences miss theirs, of 20%, so a comparison between elemental solids is rough. Its bonds to other elements weren't checked.", "slab": "Ru₆₄O₄, over 101 Å². The slab was cut from the bulk crystal, with 4 atomic layers. The lowest 2 are held at the bulk's places. Its lattice is r²SCAN+rVV10's, from our DFT code. Its free atoms were relaxed in r²SCAN in VASP, to a largest force of 0.04 eV/Å.", "threshold_in_r²SCAN": {"eV": 12.9, "between_eV": [12.79, 13.49], "found": "where the spare energy vanishes, by interpolation", "the_O_leaves_just_above_it_as": "O", "ratio_to_the_frozen_removal_energy": 2.16, "note": "After a kick of 12.79 eV, O comes clear, but too slowly along the normal to get away. It then still has 6.7 eV of sideways motion, and wasn't followed further, so it might bounce off, and a kick under this threshold remove it in the end."}, "the_kicked_atoms": {"about": "In r²SCAN, before the kick. Bonds are judged by distance, up to 1.25 times the covalent radii's sum, but none is counted between a compound's cations, and only one for an H on a non-metal. Bader's charges scatter by about 0.1 e between like atoms.", "kicked_mass_Da": 16.0, "depth_of_the_O_under_the_highest_atom_Å": 0.0, "bonds_to_the_rest_Å": {"O–Ru": [2.0, 2.0, 2.01]}, "Bader_charges_e": {"the_kicked_O": -0.87, "mean_of_the_atoms_that_hold_it": {"Ru": 0.22}}}, "frozen_removal_energy": {"about": "The energy to take the kicked atoms far away with every atom frozen, theirs and the slab's, as single points on the r²SCAN structure. The slab and the free atoms are each neutral, and each the lowest that a few starting spins led to. The other methods start from r²SCAN's electronic states, and only rVV10 has long-range dispersion. Nothing relaxes, so it's more than a desorption energy.", "eV": {"r²SCAN": 5.98, "r²SCAN+rVV10": 6.09, "PBEsol": 6.68, "RPBE": 5.53}, "the_methods": "agree that it costs energy", "spread_eV": 1.15, "spread_%_of_r²SCAN's": 19.2, "moments_in_r²SCAN_μB": {"free O": 2, "the slab that is left": 0.06}}, "trials_in_r²SCAN": [{"kick_eV": 12.79, "outcome": "O comes clear, but would fall back", "after_fs": 76, "steps_calculated": 83, "highest_rise_Å": 2.57, "kinetic_energy_along_the_normal_eV": 0.26, "binding_that_remains_eV": 0.15, "spare_eV": -0.05, "gained_by_changes_of_spin_state_eV": 0.01, "drift_of_the_total_energy_%_of_the_kick": 1.3}, {"kick_eV": 13.49, "outcome": "O leaves", "after_fs": 70, "steps_calculated": 80, "highest_rise_Å": 2.73, "kinetic_energy_along_the_normal_eV": 0.47, "binding_that_remains_eV": 0.11, "spare_eV": 0.28, "gained_by_changes_of_spin_state_eV": 0.01, "drift_of_the_total_energy_%_of_the_kick": 0.6}], "the_slowest_flight_that_left": {"about": "In r²SCAN, after the kick of 13.49 eV. The rise, the kinetic energy and the pull are along the normal, for the centre of mass of the kicked atoms with any ligands that hung on them, less any that have broken away. Their moment is that within the PAW spheres, which hold only part of it.", "columns": ["fs", "rise_Å", "kinetic_energy_eV", "the_cell's_potential_energy_eV", "pull_back_eV_per_Å", "moment_μB"], "rows": [[6.48, 0.51, 4.48, 1.48, 3.59, 0.0], [14.29, 1.01, 2.45, 3.56, 3.72, 0.69], [25.42, 1.51, 1.17, 4.83, 1.79, 1.14], [41.81, 2.02, 0.6, 5.61, 0.42, 1.38], [60.58, 2.5, 0.5, 5.83, 0.09, 1.49]], "hardest_pull_eV_per_Å": 4.36, "at_a_rise_of_Å": 0.87, "as_O_comes_clear": {"angle_from_the_normal_deg": 76, "kinetic_energy_of_its_sideways_motion_eV": 7.07, "kinetic_energy_of_the_slab_eV": 0.16, "largest_move_of_an_atom_of_the_slab_Å": 0.14}}, "least_energy_of_a_particle_that_could_give_the_kick": {"about": "By the kinematics of one elastic head-on collision, from the r²SCAN threshold. They hold only for one direct hit from behind the atom, as by an electron that has crossed a thin foil, and aren't thresholds for a plasma's ions.", "an_ion_eV": {"He": 20.1, "Ne": 13.1, "Ar": 15.8, "Kr": 24.0, "Xe": 33.3}, "an_electron_keV": 86.7}, "tests_of_the_method": {"The frozen removal energy in r²SCAN on a shifted 3×3 mesh": {"eV": 5.99, "difference_eV": 0.01, "difference_%": 0.1}, "The whole search in PBEsol, on the slab relaxed in it at the same lattice": {"eV": 14.45, "difference_eV": 1.55, "difference_%": 12.0, "between_eV": [13.98, 14.75]}, "The whole search in RPBE, on the slab relaxed in it at the same lattice": {"eV": 11.68, "difference_eV": -1.22, "difference_%": -9.4, "between_eV": [11.23, 11.84]}}, "structure": {"about": "In Å, with atoms counted from 0.", "cell": [[10.788, 0.0, 0.0], [-5.394, 9.343, 0.0], [0.0, 0.0, 21.5]], "symbols": ["Ru", "Ru", "Ru", "Ru", "Ru", "Ru", "Ru", "Ru", "Ru", "Ru", "Ru", "Ru", "Ru", "Ru", "Ru", "Ru", "Ru", "Ru", "Ru", "Ru", "Ru", "Ru", "Ru", "Ru", "Ru", "Ru", "Ru", "Ru", "Ru", "Ru", "Ru", "Ru", "Ru", "Ru", "Ru", "Ru", "Ru", "Ru", "Ru", "Ru", "Ru", "Ru", "Ru", "Ru", "Ru", "Ru", "Ru", "Ru", "Ru", "Ru", "Ru", "Ru", "Ru", "Ru", "Ru", "Ru", "Ru", "Ru", "Ru", "Ru", "Ru", "Ru", "Ru", "Ru", "O", "O", "O", "O"], "positions": [[0.0, 1.557, 2.0], [-1.348, 3.893, 2.0], [-2.697, 6.228, 2.0], [-4.045, 8.564, 2.0], [2.697, 1.557, 2.0], [1.348, 3.893, 2.0], [0.0, 6.228, 2.0], [-1.348, 8.564, 2.0], [5.394, 1.557, 2.0], [4.045, 3.893, 2.0], [2.697, 6.228, 2.0], [1.348, 8.564, 2.0], [8.091, 1.557, 2.0], [6.743, 3.893, 2.0], [5.394, 6.228, 2.0], [4.045, 8.564, 2.0], [1.348, 0.779, 4.126], [0.0, 3.114, 4.126], [-1.348, 5.45, 4.126], [-2.697, 7.786, 4.126], [4.045, 0.779, 4.126], [2.697, 3.114, 4.126], [1.348, 5.45, 4.126], [0.0, 7.786, 4.126], [6.743, 0.779, 4.126], [5.394, 3.114, 4.126], [4.045, 5.45, 4.126], [2.697, 7.786, 4.126], [9.44, 0.779, 4.126], [8.091, 3.114, 4.126], [6.743, 5.45, 4.126], [5.394, 7.786, 4.126], [0.005, 1.555, 6.218], [-1.323, 3.903, 6.282], [-2.692, 6.226, 6.218], [-4.02, 8.574, 6.283], [2.699, 1.53, 6.282], [1.318, 3.908, 6.279], [0.002, 6.202, 6.282], [-1.379, 8.579, 6.279], [5.399, 1.555, 6.218], [4.071, 3.903, 6.282], [2.702, 6.226, 6.218], [1.374, 8.574, 6.282], [8.093, 1.53, 6.282], [6.712, 3.908, 6.279], [5.396, 6.201, 6.282], [4.015, 8.579, 6.279], [1.43, 0.732, 8.375], [-0.006, 3.208, 8.375], [-1.267, 5.403, 8.375], [-2.703, 7.879, 8.375], [3.96, 0.736, 8.374], [2.691, 3.119, 8.278], [1.263, 5.407, 8.374], [-0.006, 7.79, 8.278], [6.824, 0.732, 8.375], [5.388, 3.208, 8.375], [4.127, 5.403, 8.375], [2.691, 7.88, 8.375], [9.354, 0.736, 8.374], [8.085, 3.119, 8.278], [6.657, 5.408, 8.374], [5.388, 7.79, 8.278], [-0.002, 1.558, 9.512], [-2.698, 6.229, 9.512], [5.392, 1.558, 9.512], [2.695, 6.229, 9.512]], "held_atoms": [0, 1, 2, 3, 4, 5, 6, 7, 8, 9, 10, 11, 12, 13, 14, 15, 16, 17, 18, 19, 20, 21, 22, 23, 24, 25, 26, 27, 28, 29, 30, 31], "kicked_atoms": [64], "direction_of_the_kick": [-0.519, 0.563, 0.643], "moves_of_over_0.2_Å_by_the_end_of_the_trial_at_13.49_eV": {"O 64": [-4.41, 4.86, 2.73]}}, "run_times": ["r²SCAN relaxation in VASP (68 atoms): 1,602 s on 32 vCPUs (AMD EPYC).", "single point in VASP (r²SCAN), 6 runs (67 to 68 atoms): 362 to 1,135 s each on 32 vCPUs (AMD EPYC).", "single points of a free atom or molecule in VASP, in several spin states (r²SCAN) (1 atoms): 37 s on 16 vCPUs (AMD EPYC).", "a leg of a r²SCAN trajectory in VASP, 15 runs (68 atoms): 2,878 to 10,151 s each on 32 vCPUs (AMD EPYC, Intel Xeon).", "PBEsol relaxation in VASP (68 atoms): 540 s on 32 vCPUs (AMD EPYC).", "a leg of a PBEsol trajectory in VASP, 12 runs (68 atoms): 2,331 to 10,166 s each on 32 vCPUs (AMD EPYC, Intel Xeon).", "single point in VASP (PBEsol), 4 runs (67 atoms): 384 to 714 s each on 32 vCPUs (AMD EPYC, Intel Xeon).", "single points of a free atom or molecule in VASP, in several spin states (PBEsol) (1 atoms): 27 s on 16 vCPUs (AMD EPYC).", "RPBE relaxation in VASP (68 atoms): 900 s on 32 vCPUs (AMD EPYC).", "a leg of a RPBE trajectory in VASP, 14 runs (68 atoms): 3,221 to 9,933 s each on 32 vCPUs (AMD EPYC, Intel Xeon).", "single point in VASP (RPBE), 4 runs (67 atoms): 467 to 694 s each on 32 vCPUs (AMD EPYC, Intel Xeon).", "single points of a free atom or molecule in VASP, in several spin states (RPBE) (1 atoms): 9 s on 16 vCPUs (AMD EPYC).", "single points in VASP (r²SCAN, r²SCAN+rVV10, PBEsol, RPBE), 2 runs (67 to 68 atoms): 617 to 988 s each on 32 vCPUs (AMD EPYC).", "single points of a free atom or molecule in VASP, in several spin states (r²SCAN, r²SCAN+rVV10, PBEsol, RPBE) (1 atoms): 45 s on 16 vCPUs (AMD EPYC).", "r²SCAN single point in VASP, with Bader's charges by critic2 (68 atoms): 306 s on 32 vCPUs (AMD EPYC)."]}